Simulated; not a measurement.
{"formula": "Hf3Ta3FeGa2", "space_group": "P-62m", "property": "electric field gradients and quadrupole couplings", "method": {"name": "r²SCAN", "program": "dft", "known_error": "In our tests on 74 crystals, none a known magnet or with a U, 83 quadrupole couplings lay typically 10% from the measured ones, but small ones can be far off, and in four salts with nearly degenerate d orbitals Fe's Mössbauer splittings were mostly 1.6 to 3 times too large."}, "notes": ["The gradients are for atoms at rest. Vzz is the tensor's principal value of largest size. A coupling is the size of eQVzz/h, for the isotope's tabulated quadrupole moment Q (Stone, IAEA, INDC(NDS)-0833, 2021).", "Spin–orbit coupling is left out, which can move the gradients at and beside Hf and Ta. In our tests it moved some heavy elements' by next to nothing, and Bi's in Bi₂Se₃ by over half.", "The gradients are those of the magnetic state, whose order, uneven filling of the orbitals or slight distortion can give a site a gradient or an asymmetry that the structure's symmetry forbids. Where it makes a site's atoms differ, the largest is given. An NQR line leaves out the hyperfine field of that order, which would split it.", "The remaining notes are on the crystal's structure and ground state.", "r²SCAN puts the magnetic metals Cr, Fe and Co too low in energy beside many of their compounds, so one that has been made can seem unstable, most of all where that element is among its competing phases."], "caution": "Some of these results are doubtful; see the notes after them.", "structure": {"cell": {"a": 7.521, "c": 3.256}, "sites": [["Hf", "3f", 0.4022, 0, 0], ["Ta", "3g", 0.7525, 0, 0.5], ["Fe", "1a", 0, 0, 0], ["Ga", "2d", "1/3", "2/3", 0.5]], "relaxed_in": "r²SCAN", "starting_structure": "a calculated one from the Open Quantum Materials Database"}, "values": {"sites": {"Hf": {"Vzz_1e21_V_per_m2": 18.5, "asymmetry": 0.62, "isotope": "177Hf", "quadrupole_coupling_size_MHz": 1511, "highest_NQR_line_MHz": 311}, "Ta": {"Vzz_1e21_V_per_m2": -10.0, "asymmetry": 0.77, "isotope": "181Ta", "quadrupole_coupling_size_MHz": 766, "highest_NQR_line_MHz": 154}, "Fe": {"Vzz_1e21_V_per_m2": 8.71, "asymmetry": 0.0}, "Ga": {"Vzz_1e21_V_per_m2": 9.17, "asymmetry": 0.01, "Vzz_axis": "along c", "isotope": "69Ga", "quadrupole_coupling_size_MHz": 37.9, "highest_NQR_line_MHz": 19.0}}}, "ground_state": {"method": "r²SCAN", "program": "dft", "energy_above_hull_meV_per_atom": 55, "magnetic_order": "antiferromagnetic"}, "notes_on_the_results": {"notes": ["By Löwdin's projections, Ga's p orbital along the axis of Vzz holds 0.75 electrons, and the two across it 0.96 each on average. These counts move charge from anions to cations, so they compare only between sites with like neighbours, and to about 0.03 electron. In our tests such counts followed large changes of a gradient, but not always those of about 10%.", "At Hf, Ta and Fe, a coarser mesh of k-points may change the gradient by up to a quarter, or by 0.04 × 10²¹ V/m² where it is small.", "The remaining notes are on the crystal's structure and ground state.", "DFT often gives a metal weak moments that the real one lacks, so this one's may not be real."]}, "run_times": {"this_property": ["r²SCAN single point with electric field gradients, 2 runs (18 atoms, spin-polarised): 2.1 min (288 k-points) and 3.0 min (616 k-points) on 16 vCPUs (AMD EPYC).", "r²SCAN single point (18 atoms, 288 k-points, spin-polarised): 2.3 min on 16 vCPUs (AMD EPYC).", "Together these used 2.0 vCPU-hours."]}}